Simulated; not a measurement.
{"property": "migration barrier, by several methods", "host": "GeO2", "host_structure": "rutile", "defect": "interstitial N", "charge": -1, "unpaired_electrons": 0, "definition": "The highest point of the lowest path that was found on which the guest can travel without end in at least one direction, counted from the defect's lowest form (a form is a relaxed local minimum), at a fixed charge and spin. As for diffusion in equilibrium, the path needn't pass through that form, though a guest that starts there has to get out of it first. The guest may take a host atom's site while that atom stays beside it (within 3.3 Å for the lowest form, unless the path has a lower one, and about 4.7 Å on the way, or 0.3 Å more in the larger cell). It leaves out the energy to form the defect, and any trapping at others. That path is r²SCAN's, for travel in all three dimensions. A rough first look in r²SCAN tried the charges +3, +1, −1 and −3, and set aside −3, for which it had no lowest form that held its carriers. This one was taken as the lowest of the rest over part of the gap. It needn't be the stable one at a given Fermi level.", "in_every_method": "The structures are r²SCAN's, in fixed supercells on the host's r²SCAN lattice, and the other methods' values are at those. A method shares the doubts of those that it builds on. There is no zero-point, thermal or spin–orbit term, and the two functionals have no added dispersion term. The values are for supercells with no spin polarisation, and a state with opposite moments on two parts of the defect can be lower. A charged cell has a uniform background, and no correction, which would nearly cancel in a barrier.", "check_against_measurements": "The only measured barriers of interstitials in oxides were of H, Li and He in TiO₂, SnO₂ and In₂O₃. The methods agreed far better with each other than with those. The search can miss a lower form or path, which no later method would mend, and a measured barrier can include trapping or be along a harder direction.", "methods": [{"method": "r²SCAN", "program": "dft", "how": "Plane-wave PAW DFT, on the host's r²SCAN lattice, with the supercell fixed and all atoms free. Forms were relaxed from many starts and joined by climbing-image elastic bands, in r²SCAN at 420 eV, in 96 sites with one mean-value k-point. The search then went on from its low forms and hops in 288 sites with one mean-value k-point. In all it took 125 relaxations and 80 bands in r²SCAN. r²SCAN's barrier is from single points on the deciding structures, at 520 eV with 2×2×2 k-points. Those runs were made earlier, and aren't among the times below.", "known_error": "It missed 5 measured barriers in oxides by 0.42 eV on average (at worst 1.16 too low).", "barrier_eV": 2.11}, {"method": "HSE06", "program": "dft", "how": "r²SCAN's value, plus the change from r²SCAN to HSE06 in self-consistent single points, in 96 sites at 520 eV with one mean-value k-point.", "known_error": "It missed 5 measured barriers in oxides by 0.44 eV on average (at worst 1.17 too low).", "barrier_eV": 2.31}, {"method": "RPA+ on r²SCAN's orbitals", "program": "dft", "how": "r²SCAN's value, plus the change from r²SCAN to exact exchange with random-phase correlation and a local short-range correction, evaluated once on r²SCAN's orbitals. That is for the whole cell of 96 sites at 500 eV, without the cores' correlation, at the one k-point (½, ½, 0).", "known_error": "It missed 5 measured barriers in oxides by 0.47 eV on average (at worst 1.16 too low). Another k-point moved its change by up to 0.24 eV in a test with a small gap, and by 0.03 or less in four others.", "barrier_eV": 2.04, "each_run_with_its_scf": ["29.5 minutes on 32 vCPUs, with 28 GiB", "27.4 minutes on 32 vCPUs, with 27 GiB"]}, {"method": "RPA+ on HSE06's orbitals", "program": "dft", "how": "HSE06's value, plus the change from HSE06 to exact exchange with random-phase correlation and a local short-range correction, evaluated once on HSE06's orbitals. That is for the whole cell of 96 sites at 500 eV, without the cores' correlation, at the one k-point (½, ½, 0).", "known_error": "It missed 5 measured barriers in oxides by 0.47 eV on average (at worst 1.16 too low). Other k-points moved its change by up to 0.05 eV in five hops in Si and Ge.", "barrier_eV": 2.09, "each_run_with_its_scf": ["34.4 minutes on 32 vCPUs, with 39 GiB", "33.5 minutes on 32 vCPUs, with 39 GiB"]}, {"method": "CCSD(T) embedded in RPA+", "program": "dft", "how": "The value in RPA+ on HSE06's orbitals, plus the change when coupled cluster with singles, doubles and perturbative triples replaces it for 62 electrons on and around 1 N, 2 O and 4 Ge, in the same cell and at the same k-point. It keeps about 8 to 11 virtual natural orbitals for each occupied one, with an MP2 correction for more. The rest of the crystal stays in RPA+.", "known_error": "It missed 5 measured barriers in oxides by 0.46 eV on average (at worst 1.13 too low). A larger region or more virtual orbitals moved it by up to 0.03 eV in five simple closed-shell hops.", "barrier_eV": 2.19, "each_run_with_its_scf_and_rpa": ["69.8 minutes on 32 vCPUs, with 40 GiB", "78.1 minutes on 32 vCPUs, with 39 GiB"]}], "warnings_in_those_runs": {"correlation_precision": "With these settings, the correlated method runs partly below double precision."}, "structures": {"about": "r²SCAN's places in the smaller cell, in Å, of the atoms near the change, at the minimum and then at the saddle, where like atoms are paired by nearness. The saddle needn't lie beside the minimum, so the arrows needn't show a single hop, and an atom's periodic image may be nearer to the guest than the place that is shown. A star marks CCSD(T)'s region.", "unit_cell_ang": [[4.41, 0.0, 0.0], [0.0, 4.41, 0.0], [0.0, 0.0, 2.87]], "supercell_ang": [[0.0, 8.821, 5.74], [8.821, 0.0, -5.74], [0.0, 8.821, -5.74]], "atoms": ["N* 0.00 0.00 0.00 → 0.53 0.74 0.74", "O* -0.19 -1.36 -0.01 → -0.06 -0.64 -0.26", "Ge* 1.45 -1.95 0.00 → 1.37 -1.77 -0.02", "Ge* -0.93 0.60 1.44 → -1.04 0.47 1.50", "Ge* -0.93 0.60 -1.44 → -0.90 0.46 -1.46", "O* 0.47 1.93 1.46 → 0.30 2.27 1.71", "Ge* 1.33 2.70 0.00 → 1.20 2.51 0.06", "O 0.67 -2.87 -1.55 → 0.55 -2.66 -1.46", "O 0.66 -2.87 1.55 → 0.47 -2.58 1.43", "O -1.85 1.48 0.00 → -1.85 1.27 -0.04", "O -1.76 -3.16 0.00 → -1.74 -3.07 0.00", "O 2.68 1.33 0.00 → 2.78 1.38 -0.02", "O 0.47 1.93 -1.46 → 0.41 1.83 -1.53", "O -2.26 -0.83 -1.44 → -2.28 -0.88 -1.46", "O 2.18 -0.93 1.42 → 2.27 -0.98 1.43", "O -0.03 -0.39 2.86 → -0.07 -0.43 2.95", "O -2.26 -0.83 1.44 → -2.24 -0.91 1.43", "O 2.18 -0.93 -1.42 → 2.23 -0.89 -1.45", "O -0.04 -0.39 -2.86 → -0.03 -0.41 -2.91", "Ge -3.04 -1.72 0.00 → -3.12 -1.75 -0.02", "Ge -0.85 -3.96 -1.44 → -0.88 -3.90 -1.42", "O 2.66 1.32 2.86 → 2.65 1.32 2.86", "Ge -0.85 -3.96 1.44 → -0.88 -3.93 1.44", "Ge 3.50 0.45 1.43 → 3.52 0.46 1.43", "Ge 1.34 2.71 2.87 → 1.41 2.79 2.94", "Ge 1.31 -1.75 -2.86 → 1.34 -1.74 -2.87", "O -1.74 1.35 2.89 → -1.79 1.31 2.92", "Ge 1.31 -1.75 2.87 → 1.31 -1.71 2.87"]}, "run_times": ["r²SCAN single point, in the DFT code, 2 runs (97 atoms): 11 to 12 s each on 16 vCPUs (AMD EPYC).", "HSE06 single point, in the DFT code, 2 runs (97 atoms): 48 to 58 s each on 16 vCPUs (AMD EPYC).", "RPA+ single point on r²SCAN's orbitals, in the DFT code, 2 runs (97 atoms): 1,649 to 1,772 s each on 32 vCPUs (AMD EPYC).", "RPA+ single point on HSE06's orbitals, in the DFT code, 2 runs (97 atoms): 2,011 to 2,063 s each on 32 vCPUs (AMD EPYC).", "CCSD(T) within RPA+ single point on HSE06's orbitals, in the DFT code, 2 runs (97 atoms): 4,193 to 4,686 s each on 32 vCPUs (AMD EPYC)."]}